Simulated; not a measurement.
{"formula": "CdAl4As4S", "space_group": "R3m", "property": "surface energy and band edges", "of": {"face": "(1 0 -1 1)", "terminations": ["half a plane of As, with Cd at 0.52 Å beneath it as cut", "half a plane of As, with Al at 0.17 Å and S at 0.72 Å beneath it as cut"]}, "method": {"name": "r²SCAN on a slab", "program": "dft"}, "notes": ["The cut leaves half of one plane on each side, and a face that ends in a whole plane can have very different values.", "The cut breaks 7.5 Al–As (2.46 to 2.47 Å) and 3.0 Cd–S (2.57 Å) bonds per nm², for the two new faces together.", "The slab's two sides differ, so its energy and stress are their means, and any pair of numbers is in the order of the terminations.", "The slab is bare and stoichiometric. A learned potential (PET-OMat) chose its cut.", "The remaining notes are on the crystal's structure and ground state.", "The gap in r²SCAN is typically 20 to 30% too narrow, by our tests."], "caution": "Some of these results are doubtful; see the notes after them.", "values": {"mean_surface_energy_J_per_m2": null, "ionisation_energy_eV": null, "electron_affinity_eV": null}, "structure": {"cell": {"a": 4.029, "c": 49.662}, "sites": [["Cd", "3a", 0, 0, 0], ["Al", "3a", 0, 0, 0.1995], ["Al", "3a", 0, 0, 0.4012], ["Al", "3a", 0, 0, 0.5988], ["Al", "3a", 0, 0, 0.8002], ["As", "3a", 0, 0, 0.1498], ["As", "3a", 0, 0, 0.549], ["As", "3a", 0, 0, 0.7505], ["As", "3a", 0, 0, 0.948], ["S", "3a", 0, 0, 0.3555]], "relaxed_in": "r²SCAN", "starting_structure": "a calculated one, made by putting other elements into a structure from the Materials Project or the Crystallography Open Database and relaxing it with the learned potential PET-OMat", "slab": {"atoms": 100, "thickness_A": 17.4, "surface_cell": {"a": 8.06, "b": 16.72, "gamma": 96.9}}}, "ground_state": {"method": "r²SCAN", "program": "dft", "energy_above_hull_meV_per_atom": 0, "magnetic_order": "none"}, "notes_on_the_results": {"notes": ["As cut, the slab has an electric field inside, from a polar cut or from charge that passes between its sides, and it wasn't relaxed. Another termination of this face needn't have one. Such a field tilts a slab's levels, and makes its energy depend on its thickness. So its figures are unreliable, and none is given as a value."], "on_the_method": {"known_error": "None applies, since it gives no value."}}, "run_times": {"this_property": ["The learned potential PET-OMat, first guess at the structure, which DFT may not use (10 atoms): 8 s on 4 vCPUs (Intel Xeon).", "The learned potential PET-OMat, screening and relaxations of candidate slabs, 5 runs (at most 128 atoms): from 49 s (1 face) to 3.8 min (14 faces) on 16 vCPUs, summing to 8.0 min.", "r²SCAN relaxation in a fixed cell (60 atoms, 3 k-points, cell with vacuum, 6 steps): 80 s on 4 vCPUs (Intel Xeon 6975P-C).", "r²SCAN relaxation in a fixed cell (90 atoms, 3 k-points, cell with vacuum, 5 steps): 70 s on 16 vCPUs (AMD EPYC).", "r²SCAN single point, 8 runs: from 14 s (10 atoms, 72 k-points) to 1.7 min (60 atoms, 6 k-points, cell with vacuum) on 4 vCPUs, summing to 4.7 min.", "r²SCAN single point, 18 runs: from 24 s (40 atoms, 15 k-points, cell with vacuum) to 5.8 min (100 atoms, 28 k-points, cell with vacuum) on 16 vCPUs (AMD EPYC), summing to 34 min.", "r²SCAN single point with band energies (90 atoms, 6 k-points, bands at 17 k-points, cell with vacuum): 3.2 min on 16 vCPUs (AMD EPYC).", "r²SCAN single point with band energies, 2 runs (10 atoms, bands at 1 k-point): 8 s (25 k-points) and 10 s (49 k-points) on 4 vCPUs (AMD EPYC).", "HSE06 single point with band energies (10 atoms, 49 k-points, bands at 1 k-point): 74 s on 16 vCPUs (Intel Xeon).", "HSE06 single point (60 atoms, 2 k-points, cell with vacuum): 18 min on 16 vCPUs (AMD EPYC).", "Together these used 18 vCPU-hours.", "These runs were for 8 cuts of its faces together."]}}